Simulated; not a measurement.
{"formula": "SrCa3Zn4", "space_group": "P4/mmm", "property": "optical response and colour of a metal", "method": {"name": "r²SCAN", "program": "dft", "known_error": "In our tests on 21 metals, its reflectance near 633 nm missed the measured one by 4 percentage points in the median, but by 19 to 28 in copper, TiN and AuAl₂, and in an earlier test by 38 in VN."}, "notes": ["The spectrum is that of independent particles, without local fields or spin–orbit coupling. The free electrons' damping isn't calculated, but taken as 0.1 eV. The transitions between bands are smeared by 0.1 eV, and their lifetimes, which would smooth peaks and dips, are left out.", "A reflectance is a flat surface's at normal incidence, and the colour is that of its mirror reflection in daylight. They and ε are means over polarisations. The film is free-standing and has that mean ε, and the sunlight is AM1.5G. The sphere is far smaller than the wavelength, and a value for a range is a mean over photon energy. The dip is the lowest clear local minimum from 390 to 750 nm, and its place is only rough.", "The lowest plasmon is taken as the first energy at which ε₁ rises through zero with an ε₂ under 2, or under 5 if that zero is sharp. The strongest peak of energy loss can lie far higher. Over 8 eV ε₁ often grazes zero, so the plasmon can be many eV wide, and another zero could have counted. Its energy hasn't been tested against measurement."], "values": {"unscreened_plasma_energy_of_free_electrons_eV": 5.39, "least_unscreened_plasma_energy_over_polarisations_eV": 5.26, "polarisation_of_plasmon_and_onset": "none, as they are those of the mean ε", "lowest_plasmon_eV": 9.49, "interband_onset_eV": null, "reflectance_percent": {"450 nm": 59, "550 nm": 59, "633 nm": 49, "650 nm": 48}, "permittivity_at_633_nm": {"ε1": -2.4, "ε2": 11}, "dip_in_reflectance": {"wavelength_nm": 660, "reflectance_percent": 48}, "interband_ε2": {"0.5 eV": 74, "0.75 eV": 21, "1 eV": 10, "1.25 eV": 6.6, "1.5 eV": 5.3, "2 eV": 12, "3 eV": 5.0, "5 eV": 4.0}, "plasmonic_quality_−ε1/ε2_at_633_nm": 0.22, "colour_CIELAB": {"L*": 80, "a*": -5, "b*": -1, "C*": 5}, "sunlight_absorbed_by_an_opaque_piece_percent": 30, "daylight_through_a_10_nm_film_percent": 36, "width_of_hyperbolic_range_eV": 0.0, "absorption_of_a_small_sphere_in_water_um2_per_um3": {"400 to 700 nm": 33, "700 to 1350 nm": 7.8}, "mean_interband_ε2_from_800_to_2500_nm": 17}, "structure": {"cell": {"a": 5.274, "c": 7.367}, "sites": [["Sr", "1a", 0, 0, 0], ["Ca", "1b", 0, 0, 0.5], ["Ca", "1c", 0.5, 0.5, 0], ["Ca", "1d", 0.5, 0.5, 0.5], ["Zn", "4i", 0, 0.5, 0.2648]], "relaxed_in": "r²SCAN", "starting_structure": "a calculated one from the Alexandria database"}, "ground_state": {"method": "r²SCAN", "program": "dft", "energy_above_hull_meV_per_atom": 43, "magnetic_order": "none"}, "notes_on_the_results": {"notes": ["The free electrons' plasma energy is 5.39 eV (5.5 across c and 5.3 along c). With the transitions between bands, the lowest plasmon lies at 9.49 eV, where the mean ε₁ rises through zero and ε₂, with the free electrons' part, is 0.62.", "Up to 8 eV, the mean ε₂ of the transitions between bands has local peaks of 12 at 2.1 eV and 5.1 at 4.6 eV. It is already over 1 at 0.3 eV, the lowest energy that is looked at, so no onset is given. A clear window, in which it stays under 1 just above the plasmon, is looked for only where the plasmon lies under 5 eV.", "Between 0.5 and 5 eV, a small sphere of it in water absorbs with its most prominent peak at 1.76 eV, where its cross-section for each volume is 27 μm² per μm³ and ε is −5.1 + 6.7i for the polarisation that absorbs most. By 5 eV that cross-section has risen further, to 128. The sphere's plasmon needs ε₁ near −3.5 and a small ε₂."]}, "run_times": {"this_property": ["r²SCAN single point with independent-particle optics (8 atoms, 294 k-points, 147-point k-mesh for the optics, 123 bands, k·p interpolation between the k-points): 68 s on 4 vCPUs (AMD EPYC)."]}}